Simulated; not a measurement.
{"material": "amorphous Mg₂Nb₂O₇ on 4H-SiC", "family": "amorphous insulators on GaN and silicon carbide", "design": {"channel": "4H-SiC", "host": "Mg", "guest": "Nb", "share": 0.5, "nitrogen": 0}, "what": "one cell of amorphous Mg₂Nb₂O₇", "formula": "Mg20Nb20O70", "method": "Quenched from the melt with the learned potential PET-MAD, which also gave the vibrations, and relaxed with its cell in r²SCAN (our DFT code). The gap with vibrations is from one snapshot, so its difference from the gap at rest is noisy. A gap is at Γ. It passes over one filled level for every 20 anions, and up to as many empty ones that are spread over fewer than ten atoms. The number of empty levels that are passed over is 2 in r²SCAN, 1 in HSE06, and in dielectric-dependent PBE0 1 at rest and 2 in the snapshot. So those four gaps may not all end on the same level. With 1 empty level passed over in each, and the same filled ones, the gaps would be 3.58, 4.68, 5.82 and 5.74 eV. Our DFT code is version 0.2.0, and VASP is version 6.6.1, in our patched build r10. PET-MAD gives forces in two ways, as the gradient of its energy and by a quicker direct prediction, which needn't agree with it. This cell was quenched with the gradient, and the glasses in the method's own check against measurements with the direct forces. The optical permittivity is from r²SCAN in VASP.", "check_against_measurements": {"summary": "Barriers for holes were compared with 18 photoemission values from three groups, mostly of simple oxides on GaN. A change of insulator within one group's values was 0.63 eV off, against 1.03 eV for predicting no change, but among the metal oxides alone it was hardly better than predicting no change. Barriers for electrons failed the same check (1.6 eV off, no better than no change), and oxynitrides, the interface's own dipole and the other properties are unchecked.", "properties": {"barrier for holes": {"bar": "missed, with an error in a change of 0.63 eV, where 0.5 was allowed and predicting no change gives 1.03", "least_change_taken_as_resolved": "0.65 eV"}}, "failed": {"barrier for electrons": "an error in a change of 1.63 eV, against a bar of 0.50 and 1.60 for predicting no change"}}, "known_limit": "Against 12 measured cases on GaN and SiC, ten of this method's conduction edges were within about 0.8 eV, as often high as low. MgO's was about 3 eV too low, and that of an oxide of Al and Ti 1.5 eV too high. So a change in the barrier for electrons between insulators was no better than predicting none.", "caveats": ["By our own rule, a cell is partly crystallised if its cations' strongest Bragg peak is over half a perfect crystal's. Glassy ones have 0.15 to 0.4 of it, and some lie between.", "The hybrid's gaps of these glasses can miss those of real films by about 2 eV either way. Silica's is 9.9 eV against a measured 8.9 (Afanas'ev and Stesmans, 2000), and MgO's barriers on GaN are 2.3 eV for holes and 0.1 for electrons, against a measured 1.2 and 2.8 (Supardan and colleagues, 2019)."], "quench_ps": 14.1, "partly_crystallised": false, "density_g_cm3": 3.752, "optical_permittivity_zz": 3.455, "gap_ev": {"r2scan": 3.665, "hse06": 4.679, "dielectric_dependent_pbe0": 5.818, "dielectric_dependent_pbe0_with_vibrations": 5.74}, "cations": {"Mg": {"anions_around": 5.0, "median_bond_angstrom": 2.032}, "Nb": {"anions_around": 5.05, "median_bond_angstrom": 1.916}}, "largest_force_left_ev_angstrom": 0.025, "structure_from_learned_potential": {"lattice_angstrom": [[11.562, 0.0, 0.0], [0.0, 11.562, 0.0], [0.0, 0.0, 11.562]], "sites_fractional": [["Nb", 0.3614, 0.6287, 0.3997], ["O", 0.9469, 0.1355, 0.0009], ["O", 0.8084, 0.6379, 0.4948], ["Nb", 0.8818, 0.3605, 0.7291], ["Mg", 0.6071, 0.7231, 0.4535], ["Nb", 0.0832, 0.5958, 0.6756], ["O", 0.486, 0.3075, 0.35], ["Mg", 0.8292, 0.3446, 0.241], ["Mg", 0.5052, 0.0972, 0.0667], ["O", 0.1362, 0.2916, 0.9811], ["Mg", 0.7733, 0.7891, 0.2731], ["O", 0.0872, 0.8123, 0.1547], ["O", 0.8636, 0.248, 0.6169], ["Mg", 0.4312, 0.8086, 0.9713], ["Mg", 0.7618, 0.2049, 0.4879], ["Mg", 0.9757, 0.1112, 0.6377], ["O", 0.6439, 0.594, 0.0257], ["O", 0.0202, 0.4387, 0.7067], ["Mg", 0.498, 0.1493, 0.4122], ["O", 0.6018, 0.8486, 0.9523], ["O", 0.8875, 0.0433, 0.5043], ["O", 0.6366, 0.8807, 0.1879], ["O", 0.4691, 0.4601, 0.0958], ["Nb", 0.9271, 0.0667, 0.3454], ["O", 0.8364, 0.1984, 0.3276], ["O", 0.0761, 0.0929, 0.3011], ["Mg", 0.2663, 0.591, 0.9291], ["O", 0.8394, 0.3406, 0.8883], ["O", 0.7777, 0.4767, 0.6882], ["O", 0.9812, 0.3796, 0.1695], ["O", 0.4187, 0.8679, 0.8099], ["O", 0.2991, 0.9414, 0.6038], ["O", 0.5995, 0.4132, 0.9109], ["O", 0.8866, 0.4328, 0.3794], ["Nb", 0.4554, 0.9186, 0.6711], ["Nb", 0.457, 0.3462, 0.9774], ["O", 0.4192, 0.9484, 0.0794], ["O", 0.6715, 0.6745, 0.7895], ["O", 0.1377, 0.0072, 0.9657], ["O", 0.4559, 0.7316, 0.1384], ["Mg", 0.6693, 0.9867, 0.3275], ["O", 0.3373, 0.1365, 0.464], ["O", 0.3233, 0.5698, 0.5395], ["O", 0.8299, 0.7787, 0.1024], ["Nb", 0.7194, 0.9037, 0.0407], ["Nb", 0.1144, 0.4085, 0.1], ["O", 0.0543, 0.5745, 0.5119], ["O", 0.117, 0.5674, 0.0477], ["Nb", 0.105, 0.1595, 0.8932], ["O", 0.7375, 0.1446, 0.8273], ["Mg", 0.3893, 0.3626, 0.2227], ["O", 0.226, 0.1445, 0.7915], ["O", 0.939, 0.6611, 0.2639], ["Mg", 0.1578, 0.8128, 0.3063], ["O", 0.6812, 0.3519, 0.475], ["O", 0.6462, 0.0841, 0.4694], ["Nb", 0.1335, 0.8522, 0.0074], ["O", 0.2893, 0.9224, 0.2847], ["O", 0.2271, 0.3896, 0.205], ["O", 0.7088, 0.8496, 0.4181], ["O", 0.816, 0.9058, 0.9082], ["O", 0.4352, 0.1022, 0.6801], ["O", 0.1487, 0.7525, 0.6374], ["Mg", 0.6844, 0.8504, 0.796], ["O", 0.6137, 0.9876, 0.7109], ["O", 0.2126, 0.5658, 0.7678], ["O", 0.2976, 0.3177, 0.6339], ["O", 0.2592, 0.7669, 0.9697], ["O", 0.6514, 0.6609, 0.2738], ["Mg", 0.9253, 0.8392, 0.7896], ["Nb", 0.9256, 0.5765, 0.4103], ["Nb", 0.8027, 0.1865, 0.9763], ["Nb", 0.2868, 0.1643, 0.6203], ["O", 0.5292, 0.8033, 0.5956], ["O", 0.8444, 0.9604, 0.2595], ["Mg", 0.6244, 0.4395, 0.6167], ["Nb", 0.9543, 0.6732, 0.0906], ["O", 0.9572, 0.6672, 0.7388], ["Mg", 0.7476, 0.4456, 0.0053], ["O", 0.7992, 0.8337, 0.6742], ["Mg", 0.2119, 0.0494, 0.3874], ["O", 0.0093, 0.7703, 0.9452], ["O", 0.5097, 0.1869, 0.9055], ["O", 0.9984, 0.1996, 0.7835], ["Mg", 0.7381, 0.9412, 0.556], ["Nb", 0.4393, 0.892, 0.2314], ["O", 0.6878, 0.0709, 0.048], ["Mg", 0.3381, 0.4764, 0.6829], ["O", 0.028, 0.9522, 0.7088], ["O", 0.45, 0.7676, 0.3732], ["O", 0.601, 0.278, 0.6765], ["O", 0.4431, 0.5259, 0.2944], ["O", 0.5026, 0.5055, 0.7194], ["O", 0.421, 0.2411, 0.1001], ["O", 0.1374, 0.1009, 0.5691], ["Nb", 0.5921, 0.4311, 0.3719], ["O", 0.2253, 0.665, 0.3337], ["O", 0.5688, 0.5525, 0.4841], ["O", 0.505, 0.0325, 0.2818], ["Nb", 0.5644, 0.5742, 0.8513], ["Nb", 0.1388, 0.9056, 0.5985], ["Mg", 0.7966, 0.6611, 0.6665], ["O", 0.4348, 0.6423, 0.9092], ["O", 0.1031, 0.8994, 0.4414], ["O", 0.3366, 0.4153, 0.9054], ["Nb", 0.5561, 0.6045, 0.1603], ["O", 0.6745, 0.4431, 0.2348], ["O", 0.7613, 0.2942, 0.0877], ["O", 0.8781, 0.5542, 0.035], ["Nb", 0.5852, 0.1523, 0.763]]}, "structure_after_r2scan": {"lattice_angstrom": [[11.589, 0.111, 0.32], [0.111, 11.438, -0.02], [0.32, -0.02, 11.576]], "sites_fractional": [["Nb", 0.3445, 0.6415, 0.3962], ["O", 0.9432, 0.1159, 0.9867], ["O", 0.8199, 0.6237, 0.494], ["Nb", 0.8839, 0.3604, 0.7319], ["Mg", 0.5885, 0.726, 0.4616], ["Nb", 0.0913, 0.597, 0.6769], ["O", 0.5062, 0.32, 0.3533], ["Mg", 0.8462, 0.3419, 0.2391], ["Mg", 0.5073, 0.0968, 0.0518], ["O", 0.1395, 0.2716, 0.9724], ["Mg", 0.7684, 0.774, 0.2742], ["O", 0.0781, 0.8199, 0.155], ["O", 0.8682, 0.2558, 0.6109], ["Mg", 0.4252, 0.8123, 0.9733], ["Mg", 0.7603, 0.2129, 0.4913], ["Mg", 0.9758, 0.1167, 0.6304], ["O", 0.6409, 0.598, 0.0239], ["O", 0.02, 0.4413, 0.7106], ["Mg", 0.5064, 0.1581, 0.4137], ["O", 0.5969, 0.844, 0.9518], ["O", 0.8871, 0.039, 0.5063], ["O", 0.631, 0.8684, 0.1909], ["O", 0.4733, 0.4641, 0.1085], ["Nb", 0.9234, 0.0575, 0.3456], ["O", 0.8487, 0.1994, 0.3307], ["O", 0.0762, 0.0627, 0.298], ["Mg", 0.263, 0.5927, 0.9294], ["O", 0.8311, 0.3378, 0.8916], ["O", 0.7753, 0.4763, 0.6954], ["O", 0.9961, 0.3665, 0.1523], ["O", 0.4064, 0.8881, 0.8203], ["O", 0.3029, 0.9499, 0.5986], ["O", 0.5949, 0.409, 0.9205], ["O", 0.9202, 0.4301, 0.3685], ["Nb", 0.4485, 0.9262, 0.6766], ["Nb", 0.4505, 0.3488, 0.9895], ["O", 0.4204, 0.9548, 0.0838], ["O", 0.6692, 0.6743, 0.7846], ["O", 0.1422, 0.0019, 0.9555], ["O", 0.4451, 0.735, 0.1421], ["Mg", 0.6673, 0.9799, 0.3282], ["O", 0.3391, 0.1522, 0.453], ["O", 0.308, 0.5858, 0.5398], ["O", 0.8254, 0.7721, 0.0999], ["Nb", 0.714, 0.8932, 0.0376], ["Nb", 0.1334, 0.3988, 0.0882], ["O", 0.0664, 0.5785, 0.5157], ["O", 0.1135, 0.5637, 0.0484], ["Nb", 0.0981, 0.1492, 0.8815], ["O", 0.7277, 0.1465, 0.8234], ["Mg", 0.3932, 0.3663, 0.2401], ["O", 0.2205, 0.1332, 0.772], ["O", 0.9341, 0.661, 0.2621], ["Mg", 0.1488, 0.8336, 0.3018], ["O", 0.7021, 0.3709, 0.4589], ["O", 0.6522, 0.087, 0.4649], ["Nb", 0.1264, 0.8492, 0.0052], ["O", 0.2869, 0.9331, 0.2918], ["O", 0.2324, 0.381, 0.202], ["O", 0.7015, 0.8409, 0.4208], ["O", 0.8124, 0.8978, 0.9034], ["O", 0.439, 0.1118, 0.6649], ["O", 0.1524, 0.7605, 0.6622], ["Mg", 0.6823, 0.8507, 0.7926], ["O", 0.6093, 0.9891, 0.7112], ["O", 0.2166, 0.5596, 0.7695], ["O", 0.3007, 0.3263, 0.6315], ["O", 0.2581, 0.7638, 0.9773], ["O", 0.6358, 0.6447, 0.2851], ["Mg", 0.9258, 0.838, 0.7822], ["Nb", 0.9459, 0.5748, 0.4083], ["Nb", 0.802, 0.18, 0.9699], ["Nb", 0.2881, 0.1718, 0.6125], ["O", 0.5205, 0.8012, 0.6081], ["O", 0.8376, 0.9544, 0.264], ["Mg", 0.6337, 0.4422, 0.6112], ["Nb", 0.9531, 0.6624, 0.0891], ["O", 0.9572, 0.6658, 0.7379], ["Mg", 0.7379, 0.4386, 0.0311], ["O", 0.8019, 0.8326, 0.6698], ["Mg", 0.2111, 0.0648, 0.39], ["O", 0.0106, 0.7605, 0.9443], ["O", 0.4949, 0.1939, 0.8967], ["O", 0.9931, 0.205, 0.7784], ["Mg", 0.7426, 0.9378, 0.5519], ["Nb", 0.4373, 0.9003, 0.2351], ["O", 0.6821, 0.0632, 0.0423], ["Mg", 0.3469, 0.4866, 0.6694], ["O", 0.0252, 0.9644, 0.7141], ["O", 0.4392, 0.7752, 0.379], ["O", 0.6152, 0.273, 0.6561], ["O", 0.4369, 0.5312, 0.3039], ["O", 0.5045, 0.4958, 0.7261], ["O", 0.4366, 0.2429, 0.1121], ["O", 0.1397, 0.1058, 0.5572], ["Nb", 0.6066, 0.4496, 0.3646], ["O", 0.2129, 0.6776, 0.328], ["O", 0.5677, 0.5549, 0.4929], ["O", 0.5062, 0.0324, 0.2911], ["Nb", 0.5678, 0.5709, 0.8516], ["Nb", 0.1425, 0.9103, 0.6054], ["Mg", 0.8032, 0.6579, 0.6636], ["O", 0.436, 0.642, 0.9098], ["O", 0.0998, 0.8863, 0.4584], ["O", 0.3142, 0.4201, 0.9535], ["Nb", 0.5472, 0.6096, 0.1594], ["O", 0.6942, 0.443, 0.2207], ["O", 0.7686, 0.2754, 0.0941], ["O", 0.8736, 0.5441, 0.0429], ["Nb", 0.5837, 0.1568, 0.7552]]}, "run_times": ["r²SCAN and HSE06 on the channel's crystal in our DFT code (8 atoms): 8 s on 16 vCPUs (Intel Xeon).", "melt and quench of the insulator on the channel with PET-MAD, 10 runs (279 atoms): 679 to 2,061 s each on 16 vCPUs (AMD EPYC, Intel Xeon).", "r²SCAN relaxation of the stack in our DFT code, 10 runs (375 atoms): 231 to 369 s each on 16 vCPUs (AMD EPYC, Intel Xeon).", "melt, quench and vibrations of the glass with PET-MAD, on its energy's gradient, 6 runs (110 atoms): 4,148 to 4,518 s each on 4 vCPUs (AMD EPYC).", "r²SCAN relaxation of the glass in our DFT code, 6 runs (110 atoms): 170 to 470 s each on 16 vCPUs (AMD EPYC, Intel Xeon).", "levels of the glass in our DFT code, once with HSE06 and twice with dielectric-dependent PBE0, 6 runs (110 atoms): 297 to 519 s each on 16 vCPUs (AMD EPYC)."]}